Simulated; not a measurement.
{"formula": "In4Se3S", "space_group": "P6_3mc", "property": "refractive index and optical absorption", "method": {"name": "r²SCAN+rVV10 by independent particles, moved to HSE06's gap, without excitons, local fields, phonons or spin–orbit coupling", "program": "dft", "known_error": "In our tests on 54 crystals with direct gaps over 1.2 eV, it missed the refractive index measured below the gap by 3% on average, while Abbe numbers were about a quarter too high, and absorption near the edge was often only half the measured."}, "notes": ["Local fields would lower the index and the absorption most for light polarised perpendicular to its layers. In our tests on four layered semiconductors, that index less the one within the layers was 0.2 to 0.6 too high, so a large birefringence may be half the real one, and a small one many times too small or of the wrong sign.", "The onsets share the error of HSE06's gap. In our tests on 150 semiconductors to which it gave 1 to 4 eV, HSE06 missed the measured gap by 0.3 eV on average, and was up to about 1 eV too narrow in ionic ones."], "caution": "Some of these results are doubtful; see the notes after them.", "structure": {"cell": {"a": 3.981, "c": 33.458}, "sites": [["In", "2a", 0, 0, 0], ["In", "2a", 0, 0, 0.0834], ["In", "2b", "1/3", "2/3", 0.2467], ["In", "2b", "1/3", "2/3", 0.3299], ["Se", "2a", 0, 0, 0.2083], ["Se", "2a", 0, 0, 0.3684], ["Se", "2b", "1/3", "2/3", 0.9615], ["S", "2b", "1/3", "2/3", 0.1164]], "relaxed_in": "r²SCAN+rVV10", "starting_structure": "a calculated one, made by putting other elements into a structure from the Materials Project or the Crystallography Open Database and relaxing it with the learned potential PET-OMat"}, "values": {"refractive_index_at_long_wavelengths": 2.7, "electronic_permittivity": 7.3, "refractive_index_at_589_nm": 2.93, "refractive_index_at_589_nm_by_polarisation": {"across c": 2.9, "along c": 3.01}, "birefringence_at_long_wavelengths": 0.169, "birefringence_at_589_nm": 0.113, "abbe_number": null, "onset_of_direct_absorption_at_1_per_μm_eV": 1.36, "onset_above_band_gap_eV": 0.09, "onset_of_direct_absorption_at_10_per_μm_eV": 3.22, "direct_absorption_at_589_nm_per_μm": 2.6, "efficiency_of_an_ideal_solar_cell_0.5_μm_thick_by_direct_absorption_percent": 28.1}, "ground_state": {"method": "r²SCAN+rVV10", "program": "dft", "energy_above_hull_meV_per_atom": 8, "magnetic_order": "none"}, "notes_on_the_results": {"notes": ["Every transition is moved up by 0.37 eV, which makes the least direct gap 1.28 eV, as in HSE06. That is also its band gap.", "The transition across r²SCAN+rVV10's least direct gap, at Γ, is allowed: its Kane energy 2|p|²/m is 2.97 eV, as a mean over polarisations (0.00 across c and 8.9 along c).", "Some polarisation reaches 1 per μm at 1.29 eV, and at 2.34 eV all of them do, a spread of 1.05 eV. By axis, it is first reached at 2.34 eV across c and 1.29 eV along c.", "Up to 8 eV, the mean ε₂, smoothed, has peaks of 11 at 4.1 eV, 13 at 5.0 eV and 8.4 at 7.2 eV.", "Light of 589 nm lies above the direct gap, so the index there is the real part of a complex one, which we haven't tested and which can change fast with the wavelength. The mean index rises by 0.1857 from 656 to 486 nm, for an Abbe number of 10.4, which doesn't count, since the crystal absorbs at or near those wavelengths.", "Sunlight (AM1.5G) offers 36.5 mA/cm² above the band gap of 1.28 eV, of which a film 500 nm thick on a mirror, with no reflection at its front, absorbs 31.3. With only the radiative loss of a perfect absorber with that gap, a film's efficiency would be 28.1%.", "The remaining notes are on the crystal's structure and ground state.", "At its size, the gap in r²SCAN+rVV10 is typically 20 to 40% too narrow, by our tests, and can be under half the real one."]}, "run_times": {"this_property": ["HSE06 single point (16 atoms, 49 k-points): 64 s on 16 vCPUs (Intel Xeon).", "r²SCAN+rVV10 single point with independent-particle optics (16 atoms, 162 k-points, 82 empty bands): 31 min on 4 vCPUs (AMD EPYC).", "r²SCAN+rVV10 single point with independent-particle optics (16 atoms, 162 k-points, 1 k-point for the optics, 26 empty bands): 35 s on 16 vCPUs (AMD EPYC).", "Together these used 2.5 vCPU-hours."]}}